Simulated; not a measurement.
{"material": "amorphous B₀.₆Tm₀.₄O₁.₅ on 4H-SiC", "family": "amorphous insulators on GaN and silicon carbide", "design": {"channel": "4H-SiC", "host": "B", "guest": "Tm", "share": 0.4, "nitrogen": 0}, "what": "one periodic stack of amorphous B₀.₆Tm₀.₄O₁.₅ and 4H-SiC(0001), with two interfaces", "formula": "Tm17B25C120H24O75Si120", "method": "Quenched from the melt with the learned potential PET-MAD, and partly relaxed in r²SCAN (our DFT code) with the channel's inner planes held. The barriers use this stack's line-up, HSE06 edges for the channel, and dielectric-dependent PBE0 edges for the vibrating glass. The channel is two mirrored halves, whose backs are capped with hydrogen and face each other across a gap.", "check_against_measurements": {"summary": "Barriers for holes were compared with 18 photoemission values from three groups, mostly of simple oxides on GaN. A change of insulator within one group's values was 0.63 eV off, against 1.03 eV for predicting no change, but among the metal oxides alone it was hardly better than predicting no change. Barriers for electrons failed the same check (1.6 eV off, no better than no change), and oxynitrides, the interface's own dipole and the other properties are unchecked.", "properties": {"barrier for holes": {"bar": "missed, with an error in a change of 0.63 eV, where 0.5 was allowed and predicting no change gives 1.03", "least_change_taken_as_resolved": "0.65 eV"}}, "failed": {"barrier for electrons": "an error in a change of 1.63 eV, against a bar of 0.50 and 1.60 for predicting no change"}}, "known_limit": "Against 12 measured cases on GaN and SiC, ten of this method's conduction edges were within about 0.8 eV, as often high as low. MgO's was about 3 eV too low, and that of an oxide of Al and Ti 1.5 eV too high. So a change in the barrier for electrons between insulators was no better than predicting none. Where our DFT code holds a lanthanide's 4f shell in the core, it uses pslibrary's PAW files with an added f projector. That projector was set by agreement with VASP, so a repeat in VASP isn't wholly independent.", "caveats": ["The learned potential treated Tm as Lu. DFT has Tm with its 4f shell in the core, so the edges leave out any 4f levels.", "By our own rule, a cell is partly crystallised if its cations' strongest Bragg peak is over half a perfect crystal's. Glassy ones have 0.15 to 0.4 of it, and some lie between.", "The hybrid's gaps of these glasses can miss those of real films by about 2 eV either way. Silica's is 9.9 eV against a measured 8.9 (Afanas'ev and Stesmans, 2000), and MgO's barriers on GaN are 2.3 eV for holes and 0.1 for electrons, against a measured 1.2 and 2.8 (Supardan and colleagues, 2019)."], "quench_ps": 13.8, "partly_crystallised": false, "strongest_bragg_peak_of_the_cations": 0.157, "barriers_ev": {"electrons": 1.106, "holes": 3.386}, "r2scan_gap_at_one_k_point_ev": 2.487, "largest_force_left_ev_angstrom": 0.128, "structure_from_learned_potential": {"lattice_angstrom": [[9.228, 5.328, 0.0], [-9.228, 5.328, 0.0], [0.0, 0.0, 44.093]], "sites_fractional": [["Si", 0.9988, 0.5031, 0.6224], ["Si", 0.1673, 0.838, 0.6229], ["Si", 0.0002, 0.0016, 0.6229], ["Si", 0.1659, 0.3355, 0.6228], ["Si", 0.3323, 0.6688, 0.6204], ["Si", 0.3333, 0.1737, 0.6231], ["Si", 0.4953, 0.5098, 0.6197], ["Si", 0.6692, 0.844, 0.6214], ["Si", 0.4945, 0.0019, 0.6217], ["Si", 0.6662, 0.3395, 0.6208], ["Si", 0.8288, 0.6671, 0.6224], ["Si", 0.8412, 0.1716, 0.6217], ["C", 0.167, 0.671, 0.608], ["C", 0.3312, 0.005, 0.6075], ["C", 0.1664, 0.1692, 0.6078], ["C", 0.3293, 0.5021, 0.6063], ["C", 0.4993, 0.8373, 0.6073], ["C", 0.4994, 0.3415, 0.608], ["C", 0.6659, 0.6733, 0.6076], ["C", 0.8357, 0.004, 0.6068], ["C", 0.6675, 0.1696, 0.6088], ["C", 0.8322, 0.5033, 0.607], ["C", 0.998, 0.833, 0.6085], ["C", 0.002, 0.3386, 0.6073], ["Si", 0.1666, 0.6675, 0.5648], ["Si", 0.3323, 0.0007, 0.5648], ["Si", 0.1664, 0.1668, 0.5651], ["Si", 0.332, 0.4997, 0.5639], ["Si", 0.5, 0.8342, 0.5644], ["Si", 0.4995, 0.3347, 0.5646], ["Si", 0.667, 0.668, 0.5644], ["Si", 0.834, 0.0008, 0.5644], ["Si", 0.6671, 0.1671, 0.565], ["Si", 0.8333, 0.5006, 0.5645], ["Si", 0.9998, 0.8332, 0.5651], ["Si", 0.0004, 0.3341, 0.5647], ["C", 0.1667, 0.5, 0.5503], ["C", 0.3333, 0.8333, 0.5503], ["C", 0.1667, 1.0, 0.5503], ["C", 0.3333, 0.3333, 0.5503], ["C", 0.5, 0.6667, 0.5503], ["C", 0.5, 0.1667, 0.5503], ["C", 0.6667, 0.5, 0.5503], ["C", 0.8333, 0.8333, 0.5503], ["C", 0.6667, 1.0, 0.5503], ["C", 0.8333, 0.3333, 0.5503], ["C", 0.0, 0.6667, 0.5503], ["C", 0.0, 0.1667, 0.5503], ["Si", 0.1667, 0.5, 0.5073], ["Si", 0.3333, 0.8333, 0.5073], ["Si", 0.1667, 1.0, 0.5073], ["Si", 0.3333, 0.3333, 0.5073], ["Si", 0.5, 0.6667, 0.5073], ["Si", 0.5, 0.1667, 0.5073], ["Si", 0.6667, 0.5, 0.5073], ["Si", 0.8333, 0.8333, 0.5073], ["Si", 0.6667, 1.0, 0.5073], ["Si", 0.8333, 0.3333, 0.5073], ["Si", 0.0, 0.6667, 0.5073], ["Si", 0.0, 0.1667, 0.5073], ["C", 0.1667, 0.6667, 0.493], ["C", 0.3333, 0.0, 0.493], ["C", 0.1667, 0.1667, 0.493], ["C", 0.3333, 0.5, 0.493], ["C", 0.5, 0.8333, 0.493], ["C", 0.5, 0.3333, 0.493], ["C", 0.6667, 0.6667, 0.493], ["C", 0.8333, 0.0, 0.493], ["C", 0.6667, 0.1667, 0.493], ["C", 0.8333, 0.5, 0.493], ["C", 0.0, 0.8333, 0.493], ["C", 0.0, 0.3333, 0.493], ["Si", 0.1667, 0.6667, 0.4502], ["Si", 0.3333, 0.0, 0.4502], ["Si", 0.1667, 0.1667, 0.4502], ["Si", 0.3333, 0.5, 0.4502], ["Si", 0.5, 0.8333, 0.4502], ["Si", 0.5, 0.3333, 0.4502], ["Si", 0.6667, 0.6667, 0.4502], ["Si", 0.8333, 0.0, 0.4502], ["Si", 0.6667, 0.1667, 0.4502], ["Si", 0.8333, 0.5, 0.4502], ["Si", 0.0, 0.8333, 0.4502], ["Si", 0.0, 0.3333, 0.4502], ["C", 1.0, 0.5, 0.436], ["C", 0.1667, 0.8333, 0.436], ["C", 0.0, 0.0, 0.436], ["C", 0.1667, 0.3333, 0.436], ["C", 0.3333, 0.6667, 0.436], ["C", 0.3333, 0.1667, 0.436], ["C", 0.5, 0.5, 0.436], ["C", 0.6667, 0.8333, 0.436], ["C", 0.5, 1.0, 0.436], ["C", 0.6667, 0.3333, 0.436], ["C", 0.8333, 0.6667, 0.436], ["C", 0.8333, 0.1667, 0.436], ["Si", 1.0, 0.5, 0.3931], ["Si", 0.1667, 0.8333, 0.3931], ["Si", 0.0, 0.0, 0.3931], ["Si", 0.1667, 0.3333, 0.3931], ["Si", 0.3333, 0.6667, 0.3931], ["Si", 0.3333, 0.1667, 0.3931], ["Si", 0.5, 0.5, 0.3931], ["Si", 0.6667, 0.8333, 0.3931], ["Si", 0.5, 1.0, 0.3931], ["Si", 0.6667, 0.3333, 0.3931], ["Si", 0.8333, 0.6667, 0.3931], ["Si", 0.8333, 0.1667, 0.3931], ["C", 0.1667, 0.6667, 0.3788], ["C", 0.3333, 0.0, 0.3788], ["C", 0.1667, 0.1667, 0.3788], ["C", 0.3333, 0.5, 0.3788], ["C", 0.5, 0.8333, 0.3788], ["C", 0.5, 0.3333, 0.3788], ["C", 0.6667, 0.6667, 0.3788], ["C", 0.8333, 0.0, 0.3788], ["C", 0.6667, 0.1667, 0.3788], ["C", 0.8333, 0.5, 0.3788], ["C", 0.0, 0.8333, 0.3788], ["C", 0.0, 0.3333, 0.3788], ["H", 0.1667, 0.6667, 0.3545], ["H", 0.3333, 0.0, 0.3545], ["H", 0.1667, 0.1667, 0.3545], ["H", 0.3333, 0.5, 0.3545], ["H", 0.5, 0.8333, 0.3545], ["H", 0.5, 0.3333, 0.3545], ["H", 0.6667, 0.6667, 0.3545], ["H", 0.8333, 0.0, 0.3545], ["H", 0.6667, 0.1667, 0.3545], ["H", 0.8333, 0.5, 0.3545], ["H", 0.0, 0.8333, 0.3545], ["H", 0.0, 0.3333, 0.3545], ["Si", 0.9979, 0.5011, 0.0001], ["Si", 0.1631, 0.8322, 0.0006], ["Si", 0.9915, 0.9986, 0.0009], ["Si", 0.1648, 0.3364, 0.9979], ["Si", 0.3332, 0.6701, 0.0012], ["Si", 0.3255, 0.1618, 0.9984], ["Si", 0.4992, 0.5008, 0.0001], ["Si", 0.6691, 0.836, 0.0016], ["Si", 0.4931, 0.9939, 0.0019], ["Si", 0.6642, 0.3274, 0.0003], ["Si", 0.8307, 0.664, 0.0012], ["Si", 0.8273, 0.1697, 0.0007], ["C", 0.1649, 0.6663, 0.0147], ["C", 0.3294, 0.9988, 0.0149], ["C", 0.161, 0.1667, 0.0131], ["C", 0.3324, 0.5013, 0.0136], ["C", 0.5005, 0.8318, 0.0154], ["C", 0.4968, 0.3314, 0.0126], ["C", 0.6653, 0.6666, 0.0146], ["C", 0.8312, 0.0042, 0.015], ["C", 0.6599, 0.1621, 0.0155], ["C", 0.8298, 0.4974, 0.0145], ["C", 0.9959, 0.8333, 0.0145], ["C", 0.9979, 0.3342, 0.0137], ["Si", 0.1663, 0.6664, 0.0573], ["Si", 0.3326, 0.0002, 0.0572], ["Si", 0.1655, 0.1668, 0.0565], ["Si", 0.333, 0.5, 0.0568], ["Si", 0.5002, 0.833, 0.0578], ["Si", 0.4992, 0.3326, 0.0564], ["Si", 0.6662, 0.6664, 0.0574], ["Si", 0.8334, 0.0013, 0.0576], ["Si", 0.6654, 0.1659, 0.0577], ["Si", 0.8328, 0.4994, 0.0572], ["Si", 0.9996, 0.8336, 0.0573], ["Si", 0.0, 0.3335, 0.0567], ["C", 0.1667, 0.5, 0.0713], ["C", 0.3333, 0.8333, 0.0713], ["C", 0.1667, 1.0, 0.0713], ["C", 0.3333, 0.3333, 0.0713], ["C", 0.5, 0.6667, 0.0713], ["C", 0.5, 0.1667, 0.0713], ["C", 0.6667, 0.5, 0.0713], ["C", 0.8333, 0.8333, 0.0713], ["C", 0.6667, 1.0, 0.0713], ["C", 0.8333, 0.3333, 0.0713], ["C", 0.0, 0.6667, 0.0713], ["C", 0.0, 0.1667, 0.0713], ["Si", 0.1667, 0.5, 0.1142], ["Si", 0.3333, 0.8333, 0.1142], ["Si", 0.1667, 1.0, 0.1142], ["Si", 0.3333, 0.3333, 0.1142], ["Si", 0.5, 0.6667, 0.1142], ["Si", 0.5, 0.1667, 0.1142], ["Si", 0.6667, 0.5, 0.1142], ["Si", 0.8333, 0.8333, 0.1142], ["Si", 0.6667, 1.0, 0.1142], ["Si", 0.8333, 0.3333, 0.1142], ["Si", 0.0, 0.6667, 0.1142], ["Si", 0.0, 0.1667, 0.1142], ["C", 0.1667, 0.6667, 0.1285], ["C", 0.3333, 0.0, 0.1285], ["C", 0.1667, 0.1667, 0.1285], ["C", 0.3333, 0.5, 0.1285], ["C", 0.5, 0.8333, 0.1285], ["C", 0.5, 0.3333, 0.1285], ["C", 0.6667, 0.6667, 0.1285], ["C", 0.8333, 0.0, 0.1285], ["C", 0.6667, 0.1667, 0.1285], ["C", 0.8333, 0.5, 0.1285], ["C", 0.0, 0.8333, 0.1285], ["C", 0.0, 0.3333, 0.1285], ["Si", 0.1667, 0.6667, 0.1713], ["Si", 0.3333, 0.0, 0.1713], ["Si", 0.1667, 0.1667, 0.1713], ["Si", 0.3333, 0.5, 0.1713], ["Si", 0.5, 0.8333, 0.1713], ["Si", 0.5, 0.3333, 0.1713], ["Si", 0.6667, 0.6667, 0.1713], ["Si", 0.8333, 0.0, 0.1713], ["Si", 0.6667, 0.1667, 0.1713], ["Si", 0.8333, 0.5, 0.1713], ["Si", 0.0, 0.8333, 0.1713], ["Si", 0.0, 0.3333, 0.1713], ["C", 1.0, 0.5, 0.1855], ["C", 0.1667, 0.8333, 0.1855], ["C", 0.0, 0.0, 0.1855], ["C", 0.1667, 0.3333, 0.1855], ["C", 0.3333, 0.6667, 0.1855], ["C", 0.3333, 0.1667, 0.1855], ["C", 0.5, 0.5, 0.1855], ["C", 0.6667, 0.8333, 0.1855], ["C", 0.5, 1.0, 0.1855], ["C", 0.6667, 0.3333, 0.1855], ["C", 0.8333, 0.6667, 0.1855], ["C", 0.8333, 0.1667, 0.1855], ["Si", 1.0, 0.5, 0.2284], ["Si", 0.1667, 0.8333, 0.2284], ["Si", 0.0, 0.0, 0.2284], ["Si", 0.1667, 0.3333, 0.2284], ["Si", 0.3333, 0.6667, 0.2284], ["Si", 0.3333, 0.1667, 0.2284], ["Si", 0.5, 0.5, 0.2284], ["Si", 0.6667, 0.8333, 0.2284], ["Si", 0.5, 1.0, 0.2284], ["Si", 0.6667, 0.3333, 0.2284], ["Si", 0.8333, 0.6667, 0.2284], ["Si", 0.8333, 0.1667, 0.2284], ["C", 0.1667, 0.6667, 0.2427], ["C", 0.3333, 0.0, 0.2427], ["C", 0.1667, 0.1667, 0.2427], ["C", 0.3333, 0.5, 0.2427], ["C", 0.5, 0.8333, 0.2427], ["C", 0.5, 0.3333, 0.2427], ["C", 0.6667, 0.6667, 0.2427], ["C", 0.8333, 0.0, 0.2427], ["C", 0.6667, 0.1667, 0.2427], ["C", 0.8333, 0.5, 0.2427], ["C", 0.0, 0.8333, 0.2427], ["C", 0.0, 0.3333, 0.2427], ["H", 0.1667, 0.6667, 0.267], ["H", 0.3333, 0.0, 0.267], ["H", 0.1667, 0.1667, 0.267], ["H", 0.3333, 0.5, 0.267], ["H", 0.5, 0.8333, 0.267], ["H", 0.5, 0.3333, 0.267], ["H", 0.6667, 0.6667, 0.267], ["H", 0.8333, 0.0, 0.267], ["H", 0.6667, 0.1667, 0.267], ["H", 0.8333, 0.5, 0.267], ["H", 0.0, 0.8333, 0.267], ["H", 0.0, 0.3333, 0.267], ["O", 0.1578, 0.8841, 0.8474], ["Tm", 0.9944, 0.666, 0.6865], ["Tm", 0.9447, 0.4697, 0.8034], ["Tm", 0.7024, 0.5533, 0.7604], ["B", 0.4495, 0.6389, 0.6712], ["O", 0.4843, 0.0032, 0.6587], ["O", 0.5801, 0.1353, 0.7829], ["O", 0.5728, 0.4035, 0.8593], ["O", 0.4382, 0.53, 0.8562], ["O", 0.2341, 0.4084, 0.8228], ["O", 0.1689, 0.3356, 0.6594], ["B", 0.8677, 0.4576, 0.7305], ["O", 0.7478, 0.4653, 0.8221], ["O", 0.3655, 0.3412, 0.8924], ["Tm", 0.2458, 0.5072, 0.9263], ["B", 0.2873, 0.1958, 0.8963], ["B", 0.4296, 0.3932, 0.8628], ["O", 0.0238, 0.5559, 0.7251], ["O", 0.2875, 0.3625, 0.7574], ["Tm", 0.1955, 0.7036, 0.7532], ["O", 0.5911, 0.9146, 0.8729], ["O", 0.6931, 0.8483, 0.9645], ["O", 0.9469, 0.1467, 0.8638], ["O", 0.1753, 0.3584, 0.9616], ["O", 0.3517, 0.6157, 0.7584], ["B", 0.3543, 0.5397, 0.833], ["O", 0.1499, 0.0719, 0.7139], ["O", 0.997, 0.5046, 0.9635], ["O", 0.0362, 0.8201, 0.8982], ["O", 0.3404, 0.2737, 0.84], ["O", 0.3504, 0.6646, 0.6579], ["Tm", 0.107, 0.9124, 0.802], ["O", 0.8316, 0.4542, 0.7635], ["B", 0.9853, 0.3009, 0.8649], ["O", 0.9589, 0.9772, 0.9624], ["O", 0.7806, 0.9561, 0.7693], ["O", 0.3433, 0.6968, 0.9635], ["O", 0.4192, 0.8903, 0.7689], ["Tm", 0.5038, 0.0441, 0.8975], ["O", 0.5159, 0.1033, 0.7168], ["B", 0.0952, 0.8492, 0.8727], ["O", 0.5057, 0.5089, 0.9628], ["Tm", 0.6755, 0.171, 0.6807], ["B", 0.0579, 0.1932, 0.8854], ["B", 0.7938, 0.5939, 0.9368], ["O", 0.8033, 0.3119, 0.719], ["O", 0.5102, 0.4397, 0.7302], ["O", 0.8071, 0.1754, 0.9638], ["Tm", 0.8864, 0.0742, 0.8113], ["O", 0.1135, 0.4331, 0.7663], ["O", 0.8278, 0.6622, 0.9642], ["Tm", 0.5344, 0.7786, 0.7862], ["Tm", 0.1431, 0.9716, 0.9356], ["O", 0.1459, 0.8599, 0.7296], ["O", 0.0885, 0.3359, 0.8893], ["B", 0.7235, 0.2233, 0.9482], ["O", 0.9466, 0.3674, 0.8463], ["O", 0.9947, 0.5125, 0.6587], ["O", 0.8122, 0.8969, 0.9172], ["O", 0.6864, 0.9735, 0.7063], ["B", 0.2287, 0.2756, 0.8234], ["Tm", 0.0319, 0.1709, 0.6879], ["B", 0.9954, 0.5464, 0.9336], ["B", 0.8184, 0.909, 0.9471], ["O", 0.4755, 0.9641, 0.965], ["O", 0.89, 0.8689, 0.8208], ["O", 0.4889, 0.5408, 0.6585], ["O", 0.1703, 0.8403, 0.6605], ["O", 0.668, 0.6766, 0.7998], ["O", 0.6725, 0.8596, 0.6583], ["Tm", 0.3229, 0.0259, 0.6904], ["B", 0.9972, 0.2915, 0.7592], ["O", 0.3345, 0.0408, 0.7928], ["O", 0.4933, 0.3708, 0.7808], ["O", 0.8724, 0.5458, 0.923], ["O", 0.66, 0.3422, 0.6584], ["O", 0.5215, 0.715, 0.697], ["O", 0.7398, 0.6582, 0.8498], ["B", 0.8405, 0.8841, 0.754], ["O", 0.3837, 0.8406, 0.9192], ["O", 0.4812, 0.6226, 0.9184], ["O", 0.9784, 0.2113, 0.7352], ["O", 0.6762, 0.5873, 0.9212], ["B", 0.5526, 0.5712, 0.9354], ["O", 0.6545, 0.9606, 0.821], ["Tm", 0.6476, 0.7568, 0.8869], ["O", 0.1555, 0.8276, 0.9643], ["B", 0.5947, 0.9849, 0.8463], ["O", 0.6883, 0.1877, 0.9194], ["O", 0.8951, 0.2468, 0.783], ["O", 0.1027, 0.573, 0.915], ["B", 0.096, 0.958, 0.7322], ["O", 0.3876, 0.6674, 0.8217], ["B", 0.4262, 0.3832, 0.7553], ["Tm", 0.6233, 0.4813, 0.6865], ["O", 0.8559, 0.1734, 0.6587], ["O", 0.6757, 0.3076, 0.9637], ["O", 0.3465, 0.1852, 0.6598], ["B", 0.4411, 0.0196, 0.78], ["O", 0.3006, 0.142, 0.9626], ["O", 0.9973, 0.0008, 0.6593], ["O", 0.8106, 0.6507, 0.6597], ["O", 0.3292, 0.0989, 0.9012], ["B", 0.6301, 0.856, 0.6881], ["B", 0.3979, 0.835, 0.9487], ["B", 0.2581, 0.4722, 0.76], ["O", 0.1306, 0.1321, 0.8973], ["B", 0.69, 0.5099, 0.8441], ["O", 0.0789, 0.6984, 0.7922], ["B", 0.7677, 0.7382, 0.8218], ["Tm", 0.5157, 0.2389, 0.8168], ["O", 0.9967, 0.9385, 0.7569], ["Tm", 0.7023, 0.1174, 0.745], ["O", 0.5445, 0.0824, 0.848], ["O", 0.7584, 0.7583, 0.7407], ["O", 0.7975, 0.5379, 0.7162], ["O", 0.1207, 0.1511, 0.812]]}, "structure_after_r2scan": {"lattice_angstrom": [[9.228, 5.328, 0.0], [-9.228, 5.328, 0.0], [0.0, 0.0, 44.093]], "sites_fractional": [["Si", 0.0005, 0.5002, 0.6214], ["Si", 0.1727, 0.8373, 0.6224], ["Si", 0.0028, 0.0011, 0.6222], ["Si", 0.1669, 0.3327, 0.6228], ["Si", 0.3373, 0.6677, 0.6208], ["Si", 0.3344, 0.1693, 0.6228], ["Si", 0.4976, 0.5047, 0.6192], ["Si", 0.6724, 0.8413, 0.62], ["Si", 0.502, 0.0043, 0.6216], ["Si", 0.6663, 0.3441, 0.6204], ["Si", 0.837, 0.6703, 0.6223], ["Si", 0.8416, 0.1689, 0.6205], ["C", 0.1705, 0.6688, 0.6083], ["C", 0.3359, 0.0033, 0.6074], ["C", 0.1687, 0.168, 0.6076], ["C", 0.3317, 0.5007, 0.6066], ["C", 0.5024, 0.837, 0.6074], ["C", 0.4983, 0.3379, 0.6071], ["C", 0.6694, 0.6705, 0.6077], ["C", 0.8374, 0.0023, 0.606], ["C", 0.6709, 0.1736, 0.6087], ["C", 0.8353, 0.5045, 0.6069], ["C", 0.0037, 0.8344, 0.6081], ["C", 0.0036, 0.3365, 0.6069], ["Si", 0.1675, 0.6671, 0.5649], ["Si", 0.3331, 0.0002, 0.5647], ["Si", 0.1669, 0.1667, 0.565], ["Si", 0.3321, 0.4993, 0.5641], ["Si", 0.5001, 0.8341, 0.5644], ["Si", 0.499, 0.3338, 0.5643], ["Si", 0.6677, 0.6674, 0.5644], ["Si", 0.8345, 0.0005, 0.564], ["Si", 0.6676, 0.1681, 0.5649], ["Si", 0.8337, 0.5009, 0.5644], ["Si", 0.0008, 0.8334, 0.565], ["Si", 0.0009, 0.3337, 0.5645], ["C", 0.1667, 0.5, 0.5503], ["C", 0.3333, 0.8333, 0.5503], ["C", 0.1667, 1.0, 0.5503], ["C", 0.3333, 0.3333, 0.5503], ["C", 0.5, 0.6667, 0.5503], ["C", 0.5, 0.1667, 0.5503], ["C", 0.6667, 0.5, 0.5503], ["C", 0.8333, 0.8333, 0.5503], ["C", 0.6667, 1.0, 0.5503], ["C", 0.8333, 0.3333, 0.5503], ["C", 0.0, 0.6667, 0.5503], ["C", 0.0, 0.1667, 0.5503], ["Si", 0.1667, 0.5, 0.5073], ["Si", 0.3333, 0.8333, 0.5073], ["Si", 0.1667, 1.0, 0.5073], ["Si", 0.3333, 0.3333, 0.5073], ["Si", 0.5, 0.6667, 0.5073], ["Si", 0.5, 0.1667, 0.5073], ["Si", 0.6667, 0.5, 0.5073], ["Si", 0.8333, 0.8333, 0.5073], ["Si", 0.6667, 1.0, 0.5073], ["Si", 0.8333, 0.3333, 0.5073], ["Si", 0.0, 0.6667, 0.5073], ["Si", 0.0, 0.1667, 0.5073], ["C", 0.1667, 0.6667, 0.493], ["C", 0.3333, 0.0, 0.493], ["C", 0.1667, 0.1667, 0.493], ["C", 0.3333, 0.5, 0.493], ["C", 0.5, 0.8333, 0.493], ["C", 0.5, 0.3333, 0.493], ["C", 0.6667, 0.6667, 0.493], ["C", 0.8333, 0.0, 0.493], ["C", 0.6667, 0.1667, 0.493], ["C", 0.8333, 0.5, 0.493], ["C", 0.0, 0.8333, 0.493], ["C", 0.0, 0.3333, 0.493], ["Si", 0.1667, 0.6667, 0.4502], ["Si", 0.3333, 0.0, 0.4502], ["Si", 0.1667, 0.1667, 0.4502], ["Si", 0.3333, 0.5, 0.4502], ["Si", 0.5, 0.8333, 0.4502], ["Si", 0.5, 0.3333, 0.4502], ["Si", 0.6667, 0.6667, 0.4502], ["Si", 0.8333, 0.0, 0.4502], ["Si", 0.6667, 0.1667, 0.4502], ["Si", 0.8333, 0.5, 0.4502], ["Si", 0.0, 0.8333, 0.4502], ["Si", 0.0, 0.3333, 0.4502], ["C", 1.0, 0.5, 0.436], ["C", 0.1667, 0.8333, 0.436], ["C", 0.0, 0.0, 0.436], ["C", 0.1667, 0.3333, 0.436], ["C", 0.3333, 0.6667, 0.436], ["C", 0.3333, 0.1667, 0.436], ["C", 0.5, 0.5, 0.436], ["C", 0.6667, 0.8333, 0.436], ["C", 0.5, 1.0, 0.436], ["C", 0.6667, 0.3333, 0.436], ["C", 0.8333, 0.6667, 0.436], ["C", 0.8333, 0.1667, 0.436], ["Si", 1.0, 0.5, 0.3931], ["Si", 0.1667, 0.8333, 0.3931], ["Si", 0.0, 0.0, 0.3931], ["Si", 0.1667, 0.3333, 0.3931], ["Si", 0.3333, 0.6667, 0.3931], ["Si", 0.3333, 0.1667, 0.3931], ["Si", 0.5, 0.5, 0.3931], ["Si", 0.6667, 0.8333, 0.3931], ["Si", 0.5, 1.0, 0.3931], ["Si", 0.6667, 0.3333, 0.3931], ["Si", 0.8333, 0.6667, 0.3931], ["Si", 0.8333, 0.1667, 0.3931], ["C", 0.1667, 0.6667, 0.3788], ["C", 0.3333, 0.0, 0.3788], ["C", 0.1667, 0.1667, 0.3788], ["C", 0.3333, 0.5, 0.3788], ["C", 0.5, 0.8333, 0.3788], ["C", 0.5, 0.3333, 0.3788], ["C", 0.6667, 0.6667, 0.3788], ["C", 0.8333, 0.0, 0.3788], ["C", 0.6667, 0.1667, 0.3788], ["C", 0.8333, 0.5, 0.3788], ["C", 0.0, 0.8333, 0.3788], ["C", 0.0, 0.3333, 0.3788], ["H", 0.1667, 0.6667, 0.3545], ["H", 0.3333, 0.0, 0.3545], ["H", 0.1667, 0.1667, 0.3545], ["H", 0.3333, 0.5, 0.3545], ["H", 0.5, 0.8333, 0.3545], ["H", 0.5, 0.3333, 0.3545], ["H", 0.6667, 0.6667, 0.3545], ["H", 0.8333, 0.0, 0.3545], ["H", 0.6667, 0.1667, 0.3545], ["H", 0.8333, 0.5, 0.3545], ["H", 0.0, 0.8333, 0.3545], ["H", 0.0, 0.3333, 0.3545], ["Si", 0.9995, 0.4981, 0.9997], ["Si", 0.1631, 0.8279, 0.0001], ["Si", 0.9918, 0.9952, 0.0005], ["Si", 0.1643, 0.3325, 0.9979], ["Si", 0.3335, 0.6662, 0.003], ["Si", 0.3239, 0.1575, 0.9973], ["Si", 0.4977, 0.4968, 0.0001], ["Si", 0.6693, 0.8327, 0.0011], ["Si", 0.4931, 0.9904, 0.0011], ["Si", 0.6642, 0.3241, 0.9998], ["Si", 0.8303, 0.6602, 0.0012], ["Si", 0.828, 0.1668, 0.0005], ["C", 0.1646, 0.6633, 0.0149], ["C", 0.3297, 0.9959, 0.0142], ["C", 0.1611, 0.1634, 0.0128], ["C", 0.332, 0.4974, 0.0141], ["C", 0.5019, 0.8302, 0.0154], ["C", 0.4962, 0.3277, 0.012], ["C", 0.6648, 0.6633, 0.0143], ["C", 0.8312, 0.0011, 0.0146], ["C", 0.6597, 0.159, 0.015], ["C", 0.8306, 0.4943, 0.0139], ["C", 0.996, 0.8298, 0.0141], ["C", 0.9978, 0.3314, 0.0136], ["Si", 0.1659, 0.6659, 0.0574], ["Si", 0.3327, 0.9997, 0.0568], ["Si", 0.1654, 0.166, 0.0563], ["Si", 0.3328, 0.4991, 0.0571], ["Si", 0.5009, 0.8331, 0.0578], ["Si", 0.499, 0.3317, 0.0562], ["Si", 0.666, 0.6659, 0.0572], ["Si", 0.8333, 0.0008, 0.0574], ["Si", 0.665, 0.1651, 0.0574], ["Si", 0.8329, 0.4987, 0.057], ["Si", 0.9996, 0.833, 0.0571], ["Si", 0.9999, 0.333, 0.0567], ["C", 0.1667, 0.5, 0.0713], ["C", 0.3333, 0.8333, 0.0713], ["C", 0.1667, 1.0, 0.0713], ["C", 0.3333, 0.3333, 0.0713], ["C", 0.5, 0.6667, 0.0713], ["C", 0.5, 0.1667, 0.0713], ["C", 0.6667, 0.5, 0.0713], ["C", 0.8333, 0.8333, 0.0713], ["C", 0.6667, 1.0, 0.0713], ["C", 0.8333, 0.3333, 0.0713], ["C", 0.0, 0.6667, 0.0713], ["C", 0.0, 0.1667, 0.0713], ["Si", 0.1667, 0.5, 0.1142], ["Si", 0.3333, 0.8333, 0.1142], ["Si", 0.1667, 1.0, 0.1142], ["Si", 0.3333, 0.3333, 0.1142], ["Si", 0.5, 0.6667, 0.1142], ["Si", 0.5, 0.1667, 0.1142], ["Si", 0.6667, 0.5, 0.1142], ["Si", 0.8333, 0.8333, 0.1142], ["Si", 0.6667, 1.0, 0.1142], ["Si", 0.8333, 0.3333, 0.1142], ["Si", 0.0, 0.6667, 0.1142], ["Si", 0.0, 0.1667, 0.1142], ["C", 0.1667, 0.6667, 0.1285], ["C", 0.3333, 0.0, 0.1285], ["C", 0.1667, 0.1667, 0.1285], ["C", 0.3333, 0.5, 0.1285], ["C", 0.5, 0.8333, 0.1285], ["C", 0.5, 0.3333, 0.1285], ["C", 0.6667, 0.6667, 0.1285], ["C", 0.8333, 0.0, 0.1285], ["C", 0.6667, 0.1667, 0.1285], ["C", 0.8333, 0.5, 0.1285], ["C", 0.0, 0.8333, 0.1285], ["C", 0.0, 0.3333, 0.1285], ["Si", 0.1667, 0.6667, 0.1713], ["Si", 0.3333, 0.0, 0.1713], ["Si", 0.1667, 0.1667, 0.1713], ["Si", 0.3333, 0.5, 0.1713], ["Si", 0.5, 0.8333, 0.1713], ["Si", 0.5, 0.3333, 0.1713], ["Si", 0.6667, 0.6667, 0.1713], ["Si", 0.8333, 0.0, 0.1713], ["Si", 0.6667, 0.1667, 0.1713], ["Si", 0.8333, 0.5, 0.1713], ["Si", 0.0, 0.8333, 0.1713], ["Si", 0.0, 0.3333, 0.1713], ["C", 1.0, 0.5, 0.1855], ["C", 0.1667, 0.8333, 0.1855], ["C", 0.0, 0.0, 0.1855], ["C", 0.1667, 0.3333, 0.1855], ["C", 0.3333, 0.6667, 0.1855], ["C", 0.3333, 0.1667, 0.1855], ["C", 0.5, 0.5, 0.1855], ["C", 0.6667, 0.8333, 0.1855], ["C", 0.5, 1.0, 0.1855], ["C", 0.6667, 0.3333, 0.1855], ["C", 0.8333, 0.6667, 0.1855], ["C", 0.8333, 0.1667, 0.1855], ["Si", 1.0, 0.5, 0.2284], ["Si", 0.1667, 0.8333, 0.2284], ["Si", 0.0, 0.0, 0.2284], ["Si", 0.1667, 0.3333, 0.2284], ["Si", 0.3333, 0.6667, 0.2284], ["Si", 0.3333, 0.1667, 0.2284], ["Si", 0.5, 0.5, 0.2284], ["Si", 0.6667, 0.8333, 0.2284], ["Si", 0.5, 1.0, 0.2284], ["Si", 0.6667, 0.3333, 0.2284], ["Si", 0.8333, 0.6667, 0.2284], ["Si", 0.8333, 0.1667, 0.2284], ["C", 0.1667, 0.6667, 0.2427], ["C", 0.3333, 0.0, 0.2427], ["C", 0.1667, 0.1667, 0.2427], ["C", 0.3333, 0.5, 0.2427], ["C", 0.5, 0.8333, 0.2427], ["C", 0.5, 0.3333, 0.2427], ["C", 0.6667, 0.6667, 0.2427], ["C", 0.8333, 0.0, 0.2427], ["C", 0.6667, 0.1667, 0.2427], ["C", 0.8333, 0.5, 0.2427], ["C", 0.0, 0.8333, 0.2427], ["C", 0.0, 0.3333, 0.2427], ["H", 0.1667, 0.6667, 0.267], ["H", 0.3333, 0.0, 0.267], ["H", 0.1667, 0.1667, 0.267], ["H", 0.3333, 0.5, 0.267], ["H", 0.5, 0.8333, 0.267], ["H", 0.5, 0.3333, 0.267], ["H", 0.6667, 0.6667, 0.267], ["H", 0.8333, 0.0, 0.267], ["H", 0.6667, 0.1667, 0.267], ["H", 0.8333, 0.5, 0.267], ["H", 0.0, 0.8333, 0.267], ["H", 0.0, 0.3333, 0.267], ["O", 0.188, 0.8317, 0.848], ["Tm", 0.0146, 0.6613, 0.6867], ["Tm", 0.9959, 0.4505, 0.8012], ["Tm", 0.7468, 0.5133, 0.7604], ["B", 0.4617, 0.631, 0.6706], ["O", 0.5072, 0.0146, 0.6586], ["O", 0.6284, 0.1006, 0.7824], ["O", 0.626, 0.3669, 0.8565], ["O", 0.4897, 0.491, 0.8546], ["O", 0.2757, 0.3666, 0.824], ["O", 0.1643, 0.327, 0.6594], ["B", 0.9108, 0.4276, 0.7266], ["O", 0.7919, 0.441, 0.8169], ["O", 0.426, 0.3053, 0.8909], ["Tm", 0.2519, 0.5171, 0.9292], ["B", 0.3243, 0.167, 0.8958], ["B", 0.4819, 0.3542, 0.8615], ["O", 0.0604, 0.5435, 0.7217], ["O", 0.3269, 0.3379, 0.7607], ["Tm", 0.2396, 0.6833, 0.749], ["O", 0.6123, 0.8776, 0.874], ["O", 0.6933, 0.8418, 0.9636], ["O", 0.0044, 0.1625, 0.8607], ["O", 0.1746, 0.3521, 0.9617], ["O", 0.3922, 0.5904, 0.757], ["B", 0.3993, 0.4985, 0.8327], ["O", 0.161, 0.0411, 0.7127], ["O", 0.0101, 0.5029, 0.9627], ["O", 0.0466, 0.8086, 0.8953], ["O", 0.3892, 0.2354, 0.8388], ["O", 0.3649, 0.6639, 0.6587], ["Tm", 0.1546, 0.8846, 0.8024], ["O", 0.874, 0.4104, 0.7597], ["B", 0.0447, 0.3166, 0.8636], ["O", 0.9594, 0.9693, 0.9621], ["O", 0.8137, 0.9108, 0.7687], ["O", 0.3471, 0.6892, 0.9653], ["O", 0.4657, 0.8611, 0.7665], ["Tm", 0.522, 0.0113, 0.8968], ["O", 0.5608, 0.1052, 0.7166], ["B", 0.1176, 0.8161, 0.8721], ["O", 0.4959, 0.5009, 0.9627], ["Tm", 0.7003, 0.2086, 0.6792], ["B", 0.1115, 0.2029, 0.8833], ["B", 0.7903, 0.5761, 0.9379], ["O", 0.8691, 0.2874, 0.7139], ["O", 0.5473, 0.4361, 0.7323], ["O", 0.8089, 0.1723, 0.9636], ["Tm", 0.9271, 0.0358, 0.8107], ["O", 0.153, 0.4121, 0.7654], ["O", 0.8255, 0.6543, 0.9639], ["Tm", 0.5769, 0.7485, 0.7855], ["Tm", 0.1384, 0.958, 0.9346], ["O", 0.1931, 0.8479, 0.7284], ["O", 0.1462, 0.3457, 0.8882], ["B", 0.7245, 0.2181, 0.9479], ["O", 0.0089, 0.3925, 0.8473], ["O", 0.9929, 0.503, 0.6579], ["O", 0.8184, 0.8619, 0.9175], ["O", 0.7341, 0.9527, 0.7068], ["B", 0.2729, 0.2347, 0.824], ["Tm", 0.0197, 0.159, 0.6874], ["B", 0.996, 0.535, 0.9327], ["B", 0.8197, 0.8905, 0.947], ["O", 0.4774, 0.9563, 0.9638], ["O", 0.9347, 0.8356, 0.8203], ["O", 0.4937, 0.5287, 0.658], ["O", 0.1833, 0.837, 0.6601], ["O", 0.7158, 0.6476, 0.7975], ["O", 0.6775, 0.8506, 0.6569], ["Tm", 0.3464, 0.0207, 0.6895], ["B", 0.0389, 0.2635, 0.7624], ["O", 0.3824, 0.0072, 0.7927], ["O", 0.5357, 0.3332, 0.7794], ["O", 0.8715, 0.5333, 0.9234], ["O", 0.6557, 0.3613, 0.6578], ["O", 0.5451, 0.7018, 0.6964], ["O", 0.7814, 0.6228, 0.8479], ["B", 0.8805, 0.8461, 0.7533], ["O", 0.393, 0.8096, 0.9194], ["O", 0.4773, 0.592, 0.9145], ["O", 0.0119, 0.1788, 0.739], ["O", 0.6683, 0.5562, 0.922], ["B", 0.5436, 0.5467, 0.9345], ["O", 0.696, 0.922, 0.823], ["Tm", 0.6636, 0.7124, 0.8853], ["O", 0.1561, 0.8183, 0.9636], ["B", 0.6308, 0.9503, 0.8472], ["O", 0.6892, 0.1789, 0.9191], ["O", 0.9487, 0.2232, 0.7878], ["O", 0.0947, 0.5551, 0.9121], ["B", 0.1303, 0.9362, 0.7323], ["O", 0.4324, 0.6251, 0.8207], ["B", 0.4662, 0.3622, 0.7568], ["Tm", 0.657, 0.5203, 0.6889], ["O", 0.8513, 0.164, 0.6574], ["O", 0.6771, 0.3043, 0.9629], ["O", 0.346, 0.1699, 0.6593], ["B", 0.4883, 0.9872, 0.7794], ["O", 0.2953, 0.1326, 0.9614], ["O", 0.9974, 0.9979, 0.6584], ["O", 0.8351, 0.6645, 0.6602], ["O", 0.3387, 0.0527, 0.9019], ["B", 0.6577, 0.8444, 0.6874], ["B", 0.4049, 0.8228, 0.9493], ["B", 0.2979, 0.4484, 0.7606], ["O", 0.172, 0.1297, 0.895], ["B", 0.7376, 0.4782, 0.8412], ["O", 0.1231, 0.6756, 0.788], ["B", 0.8122, 0.7051, 0.8204], ["Tm", 0.5649, 0.207, 0.8154], ["O", 0.0363, 0.9068, 0.7584], ["Tm", 0.7418, 0.0991, 0.7414], ["O", 0.586, 0.0519, 0.8472], ["O", 0.814, 0.7234, 0.737], ["O", 0.8144, 0.4838, 0.7129], ["O", 0.1642, 0.11, 0.8128]]}, "definitions": "The barrier for holes is the channel's valence edge less the insulator's, and that for electrons is the insulator's conduction edge less the channel's. By our own rule, the glass's valence edge passes over one filled level for every 20 anions, which in oxides usually puts it 0.2 to 0.7 eV under the highest, and with nitrogen can put it further. Its conduction edge passes over up to as many empty levels that are spread over fewer than ten atoms.", "run_times": ["r²SCAN and HSE06 on the channel's crystal in our DFT code (8 atoms): 8 s on 16 vCPUs (Intel Xeon).", "melt, quench and vibrations of the glass with PET-MAD, 6 runs (120 atoms): 2,386 to 2,698 s each on 4 vCPUs (AMD EPYC).", "r²SCAN relaxation of the glass in our DFT code, 6 runs (120 atoms): 343 to 476 s each on 16 vCPUs (AMD EPYC, Intel Xeon).", "levels of the glass in our DFT code, once with HSE06 and twice with dielectric-dependent PBE0, 6 runs (120 atoms): 217 to 1,059 s each on 16 vCPUs (AMD EPYC, Intel Xeon).", "melt and quench of the insulator on the channel with PET-MAD, 10 runs (285 atoms): 696 to 2,071 s each on 16 vCPUs (AMD EPYC, Intel Xeon).", "r²SCAN relaxation of the stack in our DFT code, 10 runs (381 atoms): 210 to 502 s each on 16 vCPUs (AMD EPYC, Intel Xeon)."]}